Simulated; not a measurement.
{"formula": "Zr3Se4", "space_group": "Cmmm", "property": "optical response and colour of a metal", "method": {"name": "r²SCAN", "program": "dft", "known_error": "In our tests on 21 metals, its reflectance near 633 nm missed the measured one by 4 percentage points in the median, but by 19 to 28 in copper, TiN and AuAl₂, and in an earlier test by 38 in VN."}, "notes": ["The spectrum is that of independent particles, without local fields or spin–orbit coupling. The free electrons' damping isn't calculated, but taken as 0.1 eV. The transitions between bands are smeared by 0.1 eV, and their lifetimes, which would smooth peaks and dips, are left out.", "A reflectance is a flat surface's at normal incidence, and the colour is that of its mirror reflection in daylight. They and ε are means over polarisations. The film is free-standing and has that mean ε, and the sunlight is AM1.5G. The sphere is far smaller than the wavelength, and a value for a range is a mean over photon energy. The dip is the lowest clear local minimum from 390 to 750 nm, and its place is only rough.", "The lowest plasmon is taken as the first energy at which ε₁ rises through zero with an ε₂ under 2, or under 5 if that zero is sharp. The strongest peak of energy loss can lie far higher. Over 8 eV ε₁ often grazes zero, so the plasmon can be many eV wide, and another zero could have counted. Its energy hasn't been tested against measurement."], "caution": "The crystal's structure or ground state is in some doubt; see the notes after the results.", "structure": {"cell": {"a": 7.76, "b": 10.651, "c": 3.798}, "sites": [["Zr", "2a", 0, 0, 0], ["Zr", "4f", 0.25, 0.25, 0.5], ["Se", "4h", 0.256, 0, 0.5], ["Se", "4i", 0, 0.2627, 0]], "relaxed_in": "r²SCAN", "starting_structure": "a calculated one from the Materials Project"}, "values": {"unscreened_plasma_energy_of_free_electrons_eV": 4.55, "least_unscreened_plasma_energy_over_polarisations_eV": 4.06, "polarisation_of_plasmon_and_onset": "along c", "lowest_plasmon_eV": 19.43, "interband_onset_eV": null, "reflectance_percent": {"450 nm": 22, "550 nm": 33, "633 nm": 56, "650 nm": 59}, "permittivity_at_633_nm": {"ε1": -4.1, "ε2": 4.5}, "dip_in_reflectance": {"wavelength_nm": 490, "reflectance_percent": 18}, "interband_ε2": {"0.5 eV": 23, "0.75 eV": 20, "1 eV": 38, "1.25 eV": 17, "1.5 eV": 8.8, "2 eV": 4.0, "3 eV": 4.7, "5 eV": 9.1}, "plasmonic_quality_−ε1/ε2_at_633_nm": 0.92, "colour_CIELAB": {"L*": 66, "a*": 18, "b*": 21, "C*": 28}, "sunlight_absorbed_by_an_opaque_piece_percent": 44, "daylight_through_a_10_nm_film_percent": 67, "width_of_hyperbolic_range_eV": 0.0, "absorption_of_a_small_sphere_in_water_um2_per_um3": {"400 to 700 nm": 32, "700 to 1350 nm": 7.8}, "mean_interband_ε2_from_800_to_2500_nm": 22}, "ground_state": {"method": "r²SCAN", "program": "dft", "energy_above_hull_meV_per_atom": 89, "magnetic_order": "none"}, "notes_on_the_results": {"notes": ["The free electrons' plasma energy is 4.55 eV (4.1 along a, 4.1 along b and 5.4 along c). The plasmon is given for light polarised along c, where the crystal conducts best. That polarisation's ε₁ first rises through zero at 2.24 eV, but with an ε₂ of 3.9 that is too damped to count as a plasmon. With such a loss a zero counts only if its width is under a fifth of its energy, and this one's width is 0.92 eV. The lowest zero that is sharp, or has little loss, is the plasmon at 19.43 eV.", "Up to 8 eV, the mean ε₂ of the transitions between bands has local peaks of 37 at 1.0 eV, 4.9 at 2.9 eV and 9.4 at 4.9 eV. For light polarised along c, the ε₂ of the transitions between bands is already over 1 at 0.3 eV, the lowest energy that is looked at, so no onset is given. A clear window, in which it stays under 1 just above the plasmon, is looked for only where the plasmon lies under 5 eV.", "At 633 nm, by axis, ε is −3.3 + 4.6i along a, −5.7 + 4.7i along b and −3.4 + 4.2i along c. Depending on the polarisation, it reflects 51% along a, 64% along b and 52% along c, a contrast of 13 points.", "Between 0.5 and 5 eV, a small sphere of it in water absorbs with its most prominent peak at 2.08 eV, where its cross-section for each volume is 50 μm² per μm³ and ε is −3.9 + 4.0i for the polarisation that absorbs most. The sphere's plasmon needs ε₁ near −3.5 and a small ε₂.", "From 6.19 eV to 7.39 eV, ε₁ is negative for one polarisation and positive for another, and that is the widest of several such stretches. But to count as hyperbolic it has to be larger in size than ε₂ in both, and no such range is 0.05 eV wide. Within that stretch it comes nearest at 6.68 eV, where ε is 1.0 + 7.2i along a, −1.2 + 7.6i along b and 0.31 + 6.6i along c.", "The remaining notes are on the crystal's structure and ground state.", "Another structure of this formula, one built by analogy with a form of Ti₃Se₄, in space group P6_3/m, lies 70 meV per atom below the crystal."]}, "run_times": {"this_property": ["r²SCAN single point with independent-particle optics (7 atoms, 384 k-points, 60 empty bands, k·p interpolation between the k-points): 40 min on 4 vCPUs (Intel Xeon 6975P-C)."]}}